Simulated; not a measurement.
{"formula": "CaNiGa3", "space_group": "I4mm", "property": "relaxed structure and formation energy", "method": {"name": "r²SCAN", "program": "dft", "known_error": "On alloys and other crystals with few anions or none in our tests, it missed measured formation enthalpies by 0.05 eV per atom and volumes by 1.5% on average. Its competing phases and elements may have used any of our builds. Put on one zero, their energies agreed within 0.13 meV per atom in nine of ten, but about one magnetic run in fifty ended in another state."}, "notes": ["A learned potential took the relaxation's first steps, and DFT finished it. No distortion of lower symmetry was looked for, except any that an order of spins or orbitals brings, so the crystal may be unstable against one.", "The hull is built from a list of measured and predicted phases of these elements, in the same method. Most of those were relaxed by a learned potential and then loosely by DFT, which in a few left the potential's cell as it was.", "In our tests the cohesive energies of 22 transition metals missed by 0.4 eV per atom on average, and a compound carries its elements' errors in proportion.", "The states at the Fermi level are averaged over about 0.1 eV.", "A label such as Ga1 counts that element's sites, in the structure's order.", "The formation energy is relative to fcc Ca, ferromagnetic fcc Ni and α-Ga.", "Our list of phases has no other structure of this formula, so none was compared."], "values": {"formation_energy_eV_per_atom": -0.479, "energy_above_hull_meV_per_atom": 52, "cohesive_energy_eV_per_atom": 3.53, "band_gap_eV": 0.0, "states_at_fermi_level_per_eV_per_atom": 0.44, "unenhanced_sommerfeld_coefficient_mJ_per_K2_per_mol_of_atoms": 1.03, "density_g_per_cm3": 5.71, "volume_Å3_per_atom": 17.9, "magnetic_order": "none", "dimensions_of_bonding": 3, "is_polar": true, "nearest_neighbours_Å": {"Ni–Ga": 2.33, "Ca–Ga": 3.11}, "neighbours": {"Ca": "12 Ga (4 at 3.11, 4 at 3.25 and 4 at 3.38 Å) and 4 Ni at 3.23 Å", "Ni": "5 Ga (1 at 2.33 and 4 at 2.38 Å) and 4 Ca at 3.23 Å", "Ga1": "1 Ni at 2.33 Å, 4 Ga at 2.67 Å and 4 Ca at 3.11 Å", "Ga2": "2 Ni at 2.38 Å (122° apart), 6 Ga (2 at 2.67 and 4 at 2.94 Å) and 4 Ca (2 at 3.25 and 2 at 3.38 Å) [distorted cuboctahedron]"}, "lowest_mixture_of_other_formulas": [{"formula": "CaGa2", "space_group": "P6_3/mmc", "share_of_atoms": 0.45, "formation_energy_eV_per_atom": -0.601, "structure_is_from": "the Materials Project"}, {"formula": "CaNi2Ga3", "space_group": "Cmcm", "share_of_atoms": 0.3, "formation_energy_eV_per_atom": -0.514, "structure_is_from": "the Materials Project"}, {"formula": "Ni2Ga3", "space_group": "P-3m1", "share_of_atoms": 0.25, "formation_energy_eV_per_atom": -0.426, "structure_is_from": "the Materials Project"}], "energy_above_that_mixture_meV_per_atom": 52}, "structure": {"cell": {"a": 4.162, "c": 10.329}, "sites": [["Ca", "2a", 0, 0, 0], ["Ni", "2a", 0, 0, 0.3707], ["Ga", "2a", 0, 0, 0.5964], ["Ga", "4b", 0, 0.5, 0.2584]], "relaxed_in": "r²SCAN", "before_relaxation": {"source": "a calculated one from the Open Quantum Materials Database", "space_group": "I4mm", "cell": {"a": 4.172, "c": 10.506}, "sites": [["Ca", "2a", 0, 0, 0], ["Ni", "2a", 0, 0, 0.3745], ["Ga", "2a", 0, 0, 0.5978], ["Ga", "4b", 0, 0.5, 0.2605]]}}, "notes_on_the_results": {"notes": ["The relaxed crystal is itself among the listed phases, one built by analogy with a form of CaPtGa₃.", "No lower state came from starting with parallel or opposed spins."]}, "run_times": {"relaxation_and_ground_state": ["The learned potential PET-OMat, first guess at the structure, which DFT may not use (5 atoms): 8 s on 4 vCPUs (AMD EPYC).", "r²SCAN single point, 10 runs: from 6 s (5 atoms, 392 k-points, light settings) to 20 s (10 atoms, 200 k-points, spin-polarised, light settings) on 4 vCPUs (AMD EPYC), summing to 1.7 min.", "r²SCAN single point (10 atoms, 288 k-points, spin-polarised, light settings): 15 s on 16 vCPUs (AMD EPYC).", "r²SCAN relaxation, 2 runs (5 atoms): 11 s (400 k-points, 5 steps) and 24 s (972 k-points, 6 steps) on 4 vCPUs (AMD EPYC).", "r²SCAN single point with band energies (5 atoms, 512 k-points, bands at 210 k-points): 20 s on 4 vCPUs (AMD EPYC).", "Together these used 15 vCPU-minutes."]}}